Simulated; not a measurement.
{"formula": "Tl3AcU2Te6", "space_group": "C2/m", "property": "Bader charges", "method": {"name": "r²SCAN+rVV10, with Bader's analysis of the density", "program": "our DFT code", "known_error": "In our tests on over 100 crystals, our DFT code's and VASP's mean charges of an element differed by 0.01 e in the median, and by about 0.3 e at most, in perchlorates, where our DFT code's match a calculation with all the electrons."}, "notes": ["A Bader charge is not an oxidation state: in a salt it's usually smaller, and in an alloy it also counts how the atoms share the space.", "Our own script averages the atoms' charges, and gives any maximum of the density on a bond between two like atoms of a non-metal or metalloid to those atoms.", "The values leave out spin–orbit coupling.", "The remaining notes are on the crystal's structure and ground state.", "A partly filled 5f shell has several states in r²SCAN, and a calculation can end in one that is up to 0.1 eV per atom above the lowest, with another gap and another ranking of the magnetic orders.", "The ground state's moments on uranium are the spins alone, without the orbital moments that spin–orbit coupling brings. The real moments on uranium, and their order, may be quite different, or they may vanish.", "The ground state's band edges weren't searched for again with spin–orbit coupling, so its gap with that may be too wide. The ground state's two gaps alone don't show whether spin–orbit coupling has inverted the bands.", "With moments on an open 5f shell, the gap in r²SCAN+rVV10 was typically one to two thirds of HSE06's in our tests, both without spin–orbit coupling, which may narrow them.", "With spin–orbit coupling a gap in r²SCAN+rVV10 is usually too narrow, unless the bands are inverted, so it needn't be nearer the real one than the gap without.", "r²SCAN+rVV10 can choose the wrong magnetic order, or give one to a crystal that really has none."], "structure": {"cell": {"a": 7.962, "b": 13.78, "c": 8.526, "beta": 108.13}, "sites": [["Tl", "2a", 0, 0, 0], ["Tl", "4g", 0, 0.337, 0], ["Ac", "2d", 0, 0.5, 0.5], ["U", "4h", 0, 0.1674, 0.5], ["Te", "4i", 0.2277, 0, 0.7228], ["Te", "8j", 0.2509, 0.173, 0.2729]], "relaxed_in": "r²SCAN+rVV10", "starting_structure": "a calculated one from the Alexandria database"}, "values": {"mean_charges_e": {"Tl": 0.48, "Ac": 1.86, "U": 1.69, "Te": -1.12}, "mean_basin_volumes_Å3": {"Tl": 32.8, "Ac": 27.4, "U": 24.8, "Te": 44.8}}, "ground_state": {"method": "r²SCAN+rVV10", "program": "our DFT code", "energy_above_hull_meV_per_atom": 15, "magnetic_order": "antiferromagnetic"}, "run_times": {"this_property": ["Our DFT code, r²SCAN+rVV10 single point with Bader charges (24 atoms, 50 k-points, spin-polarised): 2.2 min on 16 vCPUs (Intel Xeon)."]}}